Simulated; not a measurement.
{"formula": "YbFeO3", "space_group": "Pnma", "property": "a calculation that gave no result", "of": "relaxed structure and ground state", "method": {"name": "r²SCANh", "program": "dft", "in_general": "The crystal is relaxed with density functional theory in a plane-wave PAW code, using r²SCANh, a hybrid of r²SCAN with a tenth of exact exchange, with spin. DFT starts from a learned potential's guess (PET-MAD or PET-OMat) where that lies near the starting structure, and from the starting structure too where the guess goes far. A few collinear magnetic orders are tried wherever a moment survives, and the relaxation keeps the starting symmetry unless such an order lowers it. All this is at 0 K, for perfectly ordered crystals, without zero-point energy, spin–orbit coupling, a Hubbard U or long-range dispersion forces. Here r²SCAN relaxes each crystal first and searches its magnetic orders. r²SCANh then relaxes it again on a coarser k-mesh, and its energy is corrected to the usual mesh by the change that r²SCAN shows between the two. That leaves an error of about 2 meV per atom in an insulator, and up to 20 in a metal. Where both functionals give a crystal no moments and a gap of over 0.15 eV, and r²SCAN shows that the coarser mesh displaces its structure, that is corrected in the same way."}, "notes": ["Its times may leave out other runs that it had begun."], "structure": {"relaxed_in": null, "starting_structure": "a measured one from the Crystallography Open Database", "before_relaxation": {"space_group": "Pnma", "cell": {"a": 5.557, "b": 7.57, "c": 5.233}, "sites": [["Yb", "4c", 0.0708, 0.25, 0.4806], ["Fe", "4a", 0, 0, 0], ["O", "4c", 0.4537, 0.25, 0.6169], ["O", "8d", 0.1923, 0.5599, 0.6886]]}}, "notes_on_the_results": {"notes": ["The electrons did not reach self-consistency."]}, "run_times": {"this_calculation": ["r²SCAN single point, 6 runs (20 atoms): from 25 s (90 k-points, light settings) to 6.9 min (90 k-points, spin-polarised, light settings) on 4 vCPUs, summing to 18 min.", "r²SCAN single point, 41 runs (spin-polarised): from 44 s to 41 min (both of those: 20 atoms, 90 k-points, light settings) on 16 vCPUs, summing to 4.8 h.", "r²SCAN relaxation, 4 runs (20 atoms, spin-polarised): from 3.1 min (200 k-points, 8 steps) to 37 min (90 k-points, 8 steps) on 16 vCPUs, summing to 59 min.", "r²SCAN single point, with its SCF unconverged (20 atoms, 90 k-points, spin-polarised, light settings): 11 min on 16 vCPUs (Intel Xeon).", "r²SCAN relaxation, with its SCF unconverged, 2 runs (20 atoms, 90 k-points, spin-polarised): 2.9 to 4.1 min each on 16 vCPUs.", "r²SCANh single point, with its SCF unconverged, 3 runs (20 atoms, 54 k-points, spin-polarised): 2.7 to 7.3 min each on 16 vCPUs, summing to 14 min.", "r²SCANh single point, 3 runs (20 atoms, 54 k-points, spin-polarised): 8.8 to 64 min each on 16 vCPUs, summing to 84 min.", "PBEsol+U single point, 4 runs (20 atoms, spin-polarised): from 43 s (18 k-points) to 69 s (12 k-points) on 4 vCPUs (Intel Xeon), summing to 3.7 min.", "PBEsol+U search for the lowest filling of the orbitals, 2 runs (20 atoms, spin-polarised, light settings): 70 s (12 k-points) and 99 s (18 k-points) on 4 vCPUs (Intel Xeon).", "r²SCANh relaxation, with its SCF unconverged, 2 runs (20 atoms, 54 k-points, spin-polarised): 3.0 to 4.7 min each on 16 vCPUs (AMD EPYC).", "Together these used 127 vCPU-hours."]}}